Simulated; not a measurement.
{"formula": "Y2HfPt2", "space_group": "P4/mbm", "property": "electric field gradients and quadrupole couplings", "method": {"name": "r²SCAN", "program": "dft", "known_error": "These runs use's own PAW data, which differ from the ground state's."}, "notes": ["The gradients are for atoms at rest. Vzz is the tensor's principal value of largest size. A coupling is the size of eQVzz/h, for the isotope's tabulated quadrupole moment Q (Stone, IAEA, INDC(NDS)-0833, 2021).", "Spin–orbit coupling is left out, which can move the gradients at and beside Hf and Pt. In our tests it moved some heavy elements' by next to nothing, and Bi's in Bi₂Se₃ by over half.", "We haven't compared a gradient at Pt with measurement, so the known error doesn't cover it."], "caution": "Some of these results are doubtful; see the notes after them.", "values": {"sites": {"Y": {"Vzz_1e21_V_per_m2": -7.03, "asymmetry": 0.45}, "Hf": {"Vzz_1e21_V_per_m2": 25.2, "asymmetry": 0.0, "isotope": "177Hf", "quadrupole_coupling_size_MHz": 2057, "highest_NQR_line_MHz": 441}, "Pt": {"Vzz_1e21_V_per_m2": 33.8, "asymmetry": 0.62, "Vzz_axis": "at right angles to c"}}}, "structure": {"cell": {"a": 7, "c": 4.585}, "sites": [["Y", "4g", 0.17, 0.67, 0], ["Hf", "2b", 0, 0, 0.5], ["Pt", "4h", 0.3597, 0.8597, 0.5]], "relaxed_in": "r²SCAN", "starting_structure": "a calculated one from the Alexandria database"}, "ground_state": {"method": "r²SCAN", "program": "dft", "energy_above_hull_meV_per_atom": 97, "magnetic_order": "none"}, "notes_on_the_results": {"notes": ["By Löwdin's projections in the DFT code, Pt's d orbitals hold 8.96 electrons, and dxy + dx²−y² − (dxz + dyz)/2 − dz² is +0.06, with z along the axis of Vzz. These counts move charge from anions to cations, so they compare only between sites with like neighbours, and to about 0.03 electron. A positive imbalance makes Vzz more positive, but uneven p orbitals, which aren't counted, often outweigh it.", "The gradient at Pt is what is left of large parts that cancel.", "At Y and Hf, a coarser mesh of k-points may change the gradient by up to a quarter, or by 0.04 × 10²¹ V/m² where it is small."]}, "run_times": {"this_property": ["r²SCAN single point with electric field gradients (10 atoms, 1,764 k-points): 97 s on 4 vCPUs (Intel Xeon).", "r²SCAN single point with electric field gradients on a coarser k-mesh as a check (10 atoms, 882 k-points): 2.1 min on 4 vCPUs (Intel Xeon).", "r²SCAN single point (10 atoms, 384 k-points): 40 s on 4 vCPUs (Intel Xeon).", "Together these used 18 vCPU-minutes."]}}